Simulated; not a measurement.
{"formula": "CuBO2", "space_group": "I-42d", "property": "point defect", "of": {"defect": "Cl on O's site"}, "method": {"name": "HSE06 supercell at one k-point, with the atoms held where r²SCAN left them after a search in PBEsol, and corrected for its size", "program": "VASP 6.6.1, with our DFT code for the band gap and the permittivities, and pydefect 0.10.1 for the correction"}, "notes": ["Charges from +1 to −1 were calculated, in a supercell of 104 atoms whose images lie 9.7 Å apart. There, at one mean-value k-point, away from Γ, VASP relaxed eleven defect structures with PBEsol, and then, with r²SCAN, the best at each charge that the defect held. A relaxation stops, often at its first step in the second functional, once it is predicted to gain under 4 meV more in the first or 8 meV in the second, and that gain is counted. One that runs out of steps may have up to 50 meV left. The size correction (after Kumagai and Oba) uses a static permittivity of 9.9 to 11.2 by axis.", "Only the nearest neighbours are listed, so longer bonds may be left out.", "The remaining notes are on the crystal's structure and ground state.", "r²SCAN binds monovalent Cu in oxides too weakly against divalent Cu and the metal, by about 0.1 eV for each Cu atom in our test against measurement. So it makes Cu₂O unstable against CuO and Cu, though the real one is stable.", "r²SCAN puts Cu's and Ag's filled d levels too high, so such a compound's gap is typically 0.8 to 1.5 eV too narrow, and can close."], "caution": "Some of these results are doubtful; see the notes after them.", "values": {"host_band_gap_eV": 2.9, "stable_charges": [1, -1], "further_charges_may_be_stable": true, "transition_levels": [{"charges": "+1/-1", "above_valence_band_eV": 2.72, "below_conduction_band_eV": 0.18}]}, "structure": {"cell": {"a": 4.326, "c": 6.856}, "sites": [["Cu", "4a", 0, 0, 0], ["B", "4b", 0, 0, 0.5], ["O", "8d", 0.3694, 0.25, 0.125]], "relaxed_in": "r²SCAN", "starting_structure": "a guess, made by putting other elements into a known structure and scaling its cell"}, "ground_state": {"method": "r²SCAN", "program": "our DFT code", "energy_above_hull_meV_per_atom": 232, "magnetic_order": "none"}, "notes_on_the_results": {"notes": ["VASP then ran HSE06 on three of the defect's structures and on the perfect cell, with the atoms held. Those are the states that were stable in r²SCAN or might become so, and the hybrid hasn't tested any other charge. The valence-band top is the perfect cell's highest level, moved by r²SCAN's step from its k-point to the true top, and the gap of 2.9 eV is HSE06's by our DFT code.", "As the Fermi level rises through the gap, the defect's charge goes from +1 to −1. (+1/−1) lies 2.72 eV above the valence-band top and 0.18 eV below the conduction-band bottom. It takes more than one electron at once (negative U), and there the charge 0 lies 0.12 eV higher by a hydrogen-like estimate.", "Counting from the valence-band top, the study from r²SCAN's energies, in the same gap, has (+1/0) shallow, about 0.068 eV from the conduction-band bottom by a hydrogen-like model.", "At a charge of +1, it has 2 B at 2.05 Å and 4 Cu at 2.19 to 2.89 Å, where O had 2 B at 1.49 Å and 4 Cu at 2.11 to 2.85 Å, and lies 0.3 Å off the site. At a charge of −1, it has 1 B at 1.83 Å and 3 Cu at 2.15 to 2.69 Å, where O had 2 B at 1.49 Å and 3 Cu at 2.11 to 2.85 Å (of which 1 B is now 2.70 Å away), and lies 0.3 Å off the site, and one B atom has moved 1.0 Å away from the defect's site.", "In HSE06 some of the charge is in a band at a charge of 0, so that state is left out.", "At a charge of −1 the extra electrons spread widely from each of the search's usual starting structures that settled in PBEsol, whose conduction band lies too low. So three distorted starting structures were relaxed again at a k-point where that band lies 0.92 eV higher. None gave a settled structure with those electrons localised in the gap. A DX centre isn't ruled out.", "A charge of 0 came out stable in r²SCAN, and here its energy is only an estimate, so the level that skips it may be false.", "HSE06 often makes so wide a gap too narrow, by a few tenths of an eV or, in the widest, by over 2 eV, so levels may lie further from one edge or both than is given, and one just inside the true gap may be missed."], "on_the_method": {"known_error": "Twenty donors' levels were 0.13 eV from measured ones on average, but the eight deeper than 0.1 eV were 0.3 off and the worst 1.2."}}, "run_times": {"this_property": ["Our DFT code, r²SCAN single point (8 atoms, 128 k-points): 5 s on 4 vCPUs (AMD EPYC).", "Our DFT code, HSE06 single point with band energies (8 atoms, 245 k-points, bands at 1 k-point): 13 min on 16 vCPUs (AMD EPYC).", "Our DFT code, r²SCAN single point with band energies (8 atoms, 7×7×7 k-mesh, bands at 4 k-points): 8 s on 4 vCPUs (AMD EPYC).", "Our DFT code, r²SCAN DFPT Γ-point phonons, permittivity and Born charges with their ground state (8 atoms, 7×7×7 k-mesh, further k-points of its own for the field's response): 22 s on 16 vCPUs (AMD EPYC).", "pydefect, finite-size charge corrections, 12 runs: 1 to 3 s each on 4 vCPUs, summing to 24 s.", "Its runs, timed or not, include those on the perfect crystal, and the semilocal search for the defect's structures."]}}